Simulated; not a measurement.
{"formula": "HfVAu4", "space_group": "P4/mmm", "property": "relaxed structure and formation energy", "method": {"name": "r²SCAN", "program": "our DFT code", "known_error": "On magnetic metals in our tests, it missed measured formation enthalpies by 0.08 eV per atom and volumes by 2% on average. Its competing phases and elements may have used any of our builds. Put on one zero, their energies agreed within 0.13 meV per atom in nine of ten, but about one magnetic run in fifty ended in another state."}, "notes": ["A learned potential took the relaxation's first steps, and DFT finished it. No distortion of lower symmetry was looked for, except any that an order of spins or orbitals brings, so the crystal may be unstable against one.", "The values with spin–orbit coupling rest on a further run, with no atom moved and the spins started along c. All the others leave it out. In our tests on six compounds, our DFT code and VASP differed by 0.01 eV per atom on average in the coupling's effect on the formation energy.", "The hull is built from a list of measured and predicted phases of these elements, in the same method. Most of those were relaxed by a learned potential and then loosely by DFT, which in a few left the potential's cell as it was.", "In our tests the cohesive energies of 22 transition metals missed by 0.4 eV per atom on average, and a compound carries its elements' errors in proportion.", "The states at the Fermi level are averaged over about 0.1 eV.", "A label such as Au1 counts that element's sites, in the structure's order.", "The formation energy is relative to hcp Hf, bcc V and fcc Au.", "Our list of phases has no other structure of this formula, so none was compared.", "r²SCAN can give a metal moments that are too large, or that the real one lacks, and can choose the wrong order."], "caution": "Some of these results are doubtful; see the notes after them.", "structure": {"cell": {"a": 3.503, "c": 8.607}, "sites": [["Hf", "1a", 0, 0, 0], ["V", "1d", 0.5, 0.5, 0.5], ["Au", "2g", 0, 0, 0.3389], ["Au", "2h", 0.5, 0.5, 0.1696]], "relaxed_in": "r²SCAN", "before_relaxation": {"source": "a calculated one from the Open Quantum Materials Database", "space_group": "P4/mmm", "cell": {"a": 3.505, "c": 8.634}, "sites": [["Hf", "1a", 0, 0, 0], ["V", "1d", 0.5, 0.5, 0.5], ["Au", "2g", 0, 0, 0.34], ["Au", "2h", 0.5, 0.5, 0.1703]]}}, "values": {"formation_energy_eV_per_atom": -0.378, "energy_above_hull_meV_per_atom": 8, "cohesive_energy_eV_per_atom": 4.5, "band_gap_eV": 0.0, "states_at_fermi_level_per_eV_per_atom": 0.37, "unenhanced_sommerfeld_coefficient_mJ_per_K2_per_mol_of_atoms": 0.87, "density_g_per_cm3": 15.99, "volume_Å3_per_atom": 17.6, "magnetic_order": "antiferromagnetic", "kind_of_order_is_decided_in_this_method": true, "net_moment_μB_per_formula_unit": 0.0, "formation_energy_with_spin_orbit_eV_per_atom": -0.41, "band_gap_with_spin_orbit_eV": 0.0, "states_at_fermi_level_with_spin_orbit_per_eV_per_atom": 0.35, "dimensions_of_bonding": 3, "is_polar": false, "nearest_neighbours_Å": {"Au–Au": 2.77, "V–Au": 2.84, "Hf–Au": 2.88}, "neighbours": {"Hf": "10 Au (8 at 2.88 and 2 at 2.92 Å) and 4 Hf at 3.50 Å", "V": "10 Au at 2.84 Å", "Au1": "5 Au (1 at 2.77 and 4 at 2.87 Å), 4 V at 2.84 Å and 1 Hf at 2.92 Å", "Au2": "1 V at 2.84 Å, 5 Au (4 at 2.87 and 1 at 2.92 Å) and 4 Hf at 2.88 Å"}, "shortest_distances_of_other_pairs_Å": {"V–V": 3.5}, "lowest_mixture_of_other_formulas": [{"formula": "HfAu3", "space_group": "Pmmn", "share_of_atoms": 0.667, "formation_energy_eV_per_atom": -0.505, "structure_is_from": "the Materials Project"}, {"formula": "VAu2", "space_group": "Immm", "share_of_atoms": 0.2, "formation_energy_eV_per_atom": -0.168, "structure_is_from": "the Materials Project"}, {"formula": "V3Au", "space_group": "Pm-3n", "share_of_atoms": 0.133, "formation_energy_eV_per_atom": -0.121, "structure_is_from": "the Materials Project"}], "energy_above_that_mixture_meV_per_atom": 8}, "notes_on_the_results": {"notes": ["In its magnetic order, a distortion strains the crystal by up to 0.9%, which is averaged out in the structure that is given."]}, "run_times": {"relaxation_and_ground_state": ["The learned potential PET-OMat, first guess at the structure, which DFT may not use (6 atoms): 8 s on 4 vCPUs (AMD EPYC).", "Our DFT code, r²SCAN single point, 12 runs: from 6 s (6 atoms, 100 k-points, spin-polarised) to 20 s (12 atoms, 150 k-points, spin-polarised, light settings) on 4 vCPUs (AMD EPYC), summing to 2.5 min.", "Our DFT code, r²SCAN single point, 2 runs (spin-polarised): 18 s (12 atoms, 400 k-points) and 21 s (24 atoms, 72 k-points, light settings) on 16 vCPUs (AMD EPYC).", "Our DFT code, r²SCAN relaxation, 2 runs (spin-polarised): 17 s (6 atoms, 384 k-points, 5 steps) and 23 s (12 atoms, 216 k-points, 6 steps) on 16 vCPUs (AMD EPYC).", "Our DFT code, r²SCAN single point with band energies (12 atoms, 400 k-points, bands at 187 k-points, spin-polarised): 41 s on 16 vCPUs (Intel Xeon).", "Our DFT code, r²SCAN single point with density of states (12 atoms, 80 k-points, 640-point k-mesh for the density of states, spin-polarised): 17 s on 16 vCPUs (AMD EPYC).", "Our DFT code, r²SCAN+SOC single point with density of states (12 atoms, 80 k-points, 640-point k-mesh for the density of states): 61 s on 16 vCPUs (AMD EPYC).", "Together these used 63 vCPU-minutes."]}}